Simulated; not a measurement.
{"formula": "Cu6As4S9", "space_group": "P1", "property": "point defect", "of": {"defect": "Er on Cu's site", "site": ["Cu", "1a", 0.8518, 0.9369, 0.6099]}, "method": {"name": "HSE06 supercell at one k-point, with the atoms held where r²SCAN left them after a search in PBEsol, and corrected for its size, with the 4f electrons of Er held in the core, as many as Er³⁺ has", "program": "VASP 6.6.1, with our DFT code for the band gap and the permittivities, and pydefect 0.10.1 for the correction", "known_error": "This sort of defect wasn't checked systematically, but donors' levels deeper than 0.1 eV were 0.3 eV from measured ones on average, and anion vacancies' 0.5 eV; any level at which the 4f shell of Er gains or loses an electron is missing, and so is any charge that needs one."}, "notes": ["Only the nearest neighbours are listed, so longer bonds may be left out.", "The remaining notes are on the crystal's structure and ground state.", "r²SCAN puts Cu's and Ag's filled d levels too high, so such a compound's gap is typically 0.6 to 1.1 eV too narrow, and can close."], "caution": "Some of these results are doubtful; see the notes after them.", "values": {"host_band_gap_eV": 1.11, "stable_charges": null, "transition_levels": [{"charges": "+2/0", "above_valence_band_eV": null, "below_conduction_band_eV": null}]}, "structure": {"cell": {"a": 9.078, "b": 9.07, "c": 9.829, "alpha": 90.11, "beta": 107.75, "gamma": 109.44}, "sites": [["Cu", "1a", 0, 0, 0], ["Cu", "1a", 0.0441, 0.3502, 0.8063], ["Cu", "1a", 0.1327, 0.0503, 0.3971], ["Cu", "1a", 0.3369, 0.4508, 0.5994], ["Cu", "1a", 0.378, 0.7764, 0.4043], ["Cu", "1a", 0.4468, 0.143, 0.1904], ["Cu", "1a", 0.4979, 0.4978, 0.9969], ["Cu", "1a", 0.5759, 0.1692, 0.6014], ["Cu", "1a", 0.647, 0.5259, 0.3848], ["Cu", "1a", 0.6911, 0.9051, 0.1918], ["Cu", "1a", 0.8043, 0.5962, 0.8066], ["Cu", "1a", 0.8518, 0.9369, 0.6099], ["As", "1a", 0.091, 0.6983, 0.6134], ["As", "1a", 0.1764, 0.3894, 0.2177], ["As", "1a", 0.2558, 0.7536, 0.999], ["As", "1a", 0.2811, 0.0657, 0.7817], ["As", "1a", 0.5095, 0.8319, 0.7843], ["As", "1a", 0.756, 0.2549, 1.0007], ["As", "1a", 0.8713, 0.2854, 0.3738], ["As", "1a", 0.9286, 0.6106, 0.2052], ["S", "1a", 0.054, 0.1022, 0.8004], ["S", "1a", 0.0816, 0.4387, 0.5982], ["S", "1a", 0.1313, 0.7963, 0.3941], ["S", "1a", 0.2015, 0.1509, 0.2019], ["S", "1a", 0.2493, 0.4914, 1.0094], ["S", "1a", 0.3359, 0.1976, 0.6002], ["S", "1a", 0.4014, 0.5328, 0.3963], ["S", "1a", 0.4363, 0.8856, 0.2058], ["S", "1a", 0.4889, 0.2433, 0.9887], ["S", "1a", 0.549, 0.5988, 0.7955], ["S", "1a", 0.5932, 0.9258, 0.5995], ["S", "1a", 0.6343, 0.2735, 0.4048], ["S", "1a", 0.6999, 0.6543, 0.1972], ["S", "1a", 0.7409, 0.9893, 0.9866], ["S", "1a", 0.7831, 0.3352, 0.7942], ["S", "1a", 0.8367, 0.6815, 0.5946], ["S", "1a", 0.8799, 0.0429, 0.4027], ["S", "1a", 0.9964, 0.7473, 0.0107]], "relaxed_in": "r²SCAN", "starting_structure": "a measured one from the Crystallography Open Database"}, "ground_state": {"method": "r²SCAN", "program": "our DFT code", "energy_above_hull_meV_per_atom": 32, "magnetic_order": "none"}, "notes_on_the_results": {"notes": ["Charges from +2 to 0 were calculated, in a supercell of 76 atoms whose images lie 10.5 Å apart. There, at one mean-value k-point, away from Γ, VASP relaxed 13 defect structures with PBEsol, and then, with r²SCAN, the best at each charge that the defect held. A relaxation stops, often at its first step in the second functional, once it is predicted to gain under 4 meV more in the first or 8 meV in the second, and that gain is counted. One that runs out of steps may have up to 50 meV left. The size correction (after Kumagai and Oba) uses a static permittivity of 13.0 to 15.3 by axis, from our DFT code's perturbation theory with r²SCAN. That functional gives this crystal a direct gap of only 0.52 eV, so the permittivity is a rough one, from a coarse k-mesh that avoids the points of high symmetry. Of three sites it is on the one that is lowest at a charge of +2, by 0.02 and 0.34 eV in PBEsol. Its other charges were started only there, and on another site its levels may differ. Of the twelve sites that Cu has, only three were calculated.", "VASP then ran HSE06 on two of the defect's structures and on the perfect cell, with the atoms held. Those are the states that were stable in r²SCAN or might become so, and the hybrid hasn't tested any other charge. The valence-band top is the perfect cell's highest level, moved by r²SCAN's step from its k-point to the true top, and the gap of 1.1 eV is HSE06's by our DFT code.", "As the Fermi level rises through the gap, the defect's charge seems to go from +2 to 0. (+2/0) isn't settled: at a charge of +1, not every starting structure settled in the search for a distortion that traps its electron. Whatever that state's energy, the charges +2 and 0 cross 0.34 eV above the valence-band top and 0.77 eV below the conduction-band bottom. The charge of 0 may not be stable at all, since the state at a charge of +1 may lie lower. No negative state was found to be stable in the gap.", "Counting from the valence-band top, the study from r²SCAN's energies, in the same gap, has (+2/0) unsettled at 0.35 eV.", "At a charge of +2, it has 4 S at 2.57 to 2.60 Å, where Cu had 4 S at 2.28 to 2.30 Å. At a charge of 0, it has 4 S at 2.55 to 2.61 Å, where Cu had 4 S at 2.28 to 2.30 Å, and lies 0.3 Å off the site.", "The 4f electrons of Er are held in the core, so any band edge, level or trapping that they would bring is left out. No run was made at a negative charge, since the search stops where PBEsol shows no level of the defect's own for more electrons, so such a state isn't ruled out. Not every starting structure settled in the search for a distortion that traps an electron at a charge of +2, so a lower state at a charge of +1 may have been missed."]}, "run_times": {"this_property": ["Our DFT code, r²SCAN single point (38 atoms, 18 k-points): 11 s on 16 vCPUs (AMD EPYC).", "Our DFT code, HSE06 single point with band energies (38 atoms, 12 k-points, bands at 3 k-points): 6.2 min on 32 vCPUs (AMD EPYC).", "Our DFT code, r²SCAN single point with band energies (38 atoms, 36 k-points, bands at 4 k-points): 49 s on 16 vCPUs (AMD EPYC).", "Our DFT code, r²SCAN DFPT permittivity and Born charges with their ground state (38 atoms, 12 k-points): 25 min on 16 vCPUs (AMD EPYC).", "Our DFT code, r²SCAN DFPT Γ-point phonons with their ground state (38 atoms, 12 k-points): 8.3 min on 16 vCPUs (AMD EPYC).", "pydefect, finite-size charge corrections, 10 runs: 2 s each on 4 vCPUs, summing to 20 s.", "Its runs, timed or not, include those on the perfect crystal, and the semilocal search for the defect's structures."]}}